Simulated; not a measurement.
{"case": "N in place of Si at the interface of NiSi(212) on Si(001)", "method": "The results below are calculated by density functional theory, and not measured. Each follows the name of its functional. The learned potential PET-MAD relaxed 280 starting structures. From its lowest, undistorted sites and displacements of the best, r²SCAN in our DFT code (PAW, 500 eV, Gaussian smearing of 0.1 eV) relaxed 40 to 0.02 eV/Å on a shifted 3×3 k-mesh, and gave the listed sites' values on 6×6. The slab has a dipole correction. Its two ends are held, at the distance that PET-MAD's relaxation or else the clean cell gave, unless r²SCAN's stress across it was over 0.3 GPa and so reset that. HSE06, also in our DFT code, ran on the whole cell at r²SCAN's structures. Its value is its difference from r²SCAN on 2×2, added to r²SCAN's. Taking that on 2×2 with another shift instead moves the energies and shifts that are given by up to 0.02 eV. For 1 of HSE06's sites our DFT code warned that a state with a gap or unpaired electrons might lie lower, which wasn't pursued. Band edges are the bulk crystal's in the same functional, placed in the cell by the potential at its atoms. For the lower density, only each region's lowest site, and any undistorted rival of a distorted one, were relaxed again by r²SCAN in a wider cell, with spin where they had it and values on 3×4. The meshes leave a change of under about 0.03 eV between the densities unresolved. A site has spin only where a moment is given. Nothing has spin–orbit coupling.", "check_against_measurements": "This method failed its check against measurements: r²SCAN missed 14 segregation and partition energies at silicides and germanides by 0.46 eV (root mean square), against 0.28 eV for guessing zero, though nearly all of those rest on one study each and about half weren't at equilibrium. Its shifts at the lowest site missed 22 measured changes in the effective barrier, mostly at unknown densities of dopant, by 0.26 eV, against 0.29 eV for guessing no change, and had the right sign for only 11 of the 15 that were 0.1 eV or more. No measurement tested the segregation energy from the semiconductor's interior, which site is lowest, the barriers themselves, or any value in HSE06 or at the lower density.", "numerical_checks": "In 24 cases at contacts, r²SCAN single points in VASP came within 0.08 eV of our DFT code's for one segregation energy each and any shift, and a finer k-mesh moved those by up to 0.04 eV. A longer search found no lower site for that energy but for a form of Se in Si that only a dense sheet can take. A slab thinner by a fifth moved four dopants' energies at one contact by up to 0.07 eV from the semiconductor's interior and 0.13 eV from the metal's.", "limits": "This is one ordered interface at 0 K, with one dopant atom in each cell. It has no steps, dislocations, vacancies, clusters or second phases, which can dominate a real sample, and nothing tests whether so much of the dopant would dissolve.", "interface": "Calculated figures here are r²SCAN's, unless another method is named. NiSi (MnP type, space group Pnma, with a = 5.11, b = 3.35 and c = 5.57 Å before straining) is laid with its (212) face on Si(001), and its [−1 0 1] direction along the semiconductor's [1 −1 0]. The semiconductor has r²SCAN's own lattice, and the contact is strained to fit it, by +2.0% along that direction and +0.2% across it, with a shear strain of 2.2%. That leaves it under a mean tension of 3.0 GPa, which a relaxed film lacks. That stress lowers a dopant's energy inside the contact by about 0.09 eV for each 5 Å³ that it adds, and does the opposite for one that shrinks the crystal. This orientation was picked because it fits a small cell, and needn't be the one in which a real film grows. The Si ends in a plane of 3 Si (a whole one has 4), with 1 bond between those atoms. The next plane has 1 Ni, and the one over it 4 Ni and 4 Si. At the interface, 1 Ni lies off the contact's own sites, and is counted with it. The bonds from the semiconductor to the contact, up to 1.2 times the sum of the covalent radii, are 10 Si–Ni of 2.25 to 2.44 Å and 2 Si–Si of 2.50 to 2.63 Å. The slab has 29 Å of the semiconductor under 17 Å of the contact. The contact's far face is held on the strained crystal's sites, and is bare. Hydrogen closes every bond of the semiconductor's far face. The learned potential PET-MAD searched over where each crystal ends and how the two lie, with single atoms of Ni and Si added or removed, and r²SCAN relaxed 10 of its lowest structures. The lowest of those was taken. Short anneals with that potential then found no lower arrangement of the same atoms. The search may have missed a lower structure, and kept only abrupt ones, so any mixing or further reaction of the two crystals is left out. The structure wasn't compared with a measured one.", "definitions": "The segregation energy is that of the cell with N on the lowest site found at the interface, less that with it on the lowest found in one side's interior, both in place of Si. It is negative where the dopant prefers the interface, which reaches from about 3.4 Å under the boundary to 3.8 Å over it. The boundary is the height at which Si, below, meets NiSi. The energies in sites count from that lowest site at the interface. Every cell is neutral and has one dopant, so in an interior too the dopants form a sheet. Its carriers can pass to the other side, 1 to 2 nm away, so that reference isn't a bulk crystal's at a set Fermi level. The shift is the doped cell's barrier for electrons less the clean cell's, from the electrostatic potential at the deep atoms of each side, so that it includes any band bending in the first 1 to 2 nm. The barrier for holes changes by as much the other way. A barrier lies between the Fermi level and a band edge of bulk Si, and is negative where the Fermi level is in that band. N was also tried in place of Ni or as an interstitial, with DFT only where the potential put that near the lowest. Sites that replace different atoms are compared at the chemical potentials that the crystals Si and NiSi set.", "warnings": ["HSE06 had a coarse k-mesh here, on which other contacts' shifts were up to about 0.1 eV off.", "In r²SCAN the fit leaves NiSi under a mean tension of 3.0 GPa, which can move a misfitting dopant's energy there by tenths of an eV from a relaxed film's.", "Some of these results are doubtful; see the notes after them."], "dopant_density_in_1e14_per_cm2": 1.69, "segregation_energy_eV": {"from the interior of Si": {"r2SCAN": -1.34, "HSE06": null}, "from the interior of NiSi": {"r2SCAN": -2.9, "HSE06": -3.1}}, "electron_barrier_shift_eV": {"r2SCAN": -0.01, "HSE06": 0.0}, "lowest_site_at_the_interface": {"relaxed_in": "r2SCAN", "place": "the second atomic layer of Si", "sort": "in place of Si", "height_over_the_boundary_A": -1.9, "neighbours": "3 Si at 1.80 to 1.83 Å", "replaces_atom": 80, "moved_off_that_site_A": 0.7}, "partition_energy_eV": {"inside NiSi less inside Si": {"r2SCAN": 1.57, "HSE06": null}}, "barriers_eV": {"r2SCAN": {"clean": {"for electrons": 0.57, "for holes": 0.21}, "doped": {"for electrons": 0.56, "for holes": 0.22}}, "HSE06": {"clean": {"for electrons": 0.75, "for holes": 0.4}, "doped": {"for electrons": 0.75, "for holes": 0.4}}}, "at_a_lower_density_in_r2SCAN": {"dopant_density_in_1e14_per_cm2": 0.84, "segregation_energy_eV": {"from the interior of Si": -1.4, "from the interior of NiSi": -2.96}, "electron_barrier_shift_eV": 0.01, "neighbours_at_the_interface": "3 Si at 1.81 to 1.82 Å"}, "over_all_sorts_of_site_in_r2SCAN": {"lowest_sort": {"at the interface": "as an interstitial", "inside Si": "as an interstitial", "inside NiSi": "in place of Ni"}, "segregation_energy_eV": {"from the interior of Si": -2.23, "from the interior of NiSi": -1.41}, "electron_barrier_shift_eV": 0.0}, "sites": [{"relaxed_in": "r2SCAN", "place": "the interior of Si", "sort": "as an interstitial", "height_over_the_boundary_A": -15.0, "neighbours": "3 Si at 1.72 to 1.77 Å", "largest_move_of_another_atom_A": 0.7, "moment_muB": {"r2SCAN": 0.9}, "counts_as_the_interface": false, "energy_eV": {"r2SCAN": 1.29}, "raises_the_upper_ends_levels_against_the_lowers_by_eV": {"r2SCAN": 0.23}}, {"relaxed_in": "r2SCAN", "place": "the interior of Si", "sort": "in place of Si", "height_over_the_boundary_A": -15.0, "neighbours": "4 Si at 1.98 to 2.06 Å", "replaces_atom": 43, "counts_as_the_interface": false, "energy_eV": {"r2SCAN": 1.47}, "raises_the_upper_ends_levels_against_the_lowers_by_eV": {"r2SCAN": 0.33}}, {"relaxed_in": "r2SCAN", "place": "the interior of Si", "sort": "in place of Si", "height_over_the_boundary_A": -14.7, "neighbours": "3 Si at 1.83 to 1.84 Å", "replaces_atom": 43, "moved_off_that_site_A": 0.6, "moment_muB": {"r2SCAN": 1.0}, "counts_as_the_interface": false, "energy_eV": {"r2SCAN": 1.34, "HSE06": null}}, {"relaxed_in": "r2SCAN", "place": "the seventh atomic layer of Si", "sort": "in place of Si", "height_over_the_boundary_A": -8.2, "neighbours": "4 Si at 1.97 to 2.06 Å", "replaces_atom": 66, "counts_as_the_interface": false, "energy_eV": {"r2SCAN": 1.35}, "raises_the_upper_ends_levels_against_the_lowers_by_eV": {"r2SCAN": 0.37}}, {"relaxed_in": "r2SCAN", "place": "the third atomic layer of Si", "sort": "in place of Si", "height_over_the_boundary_A": -3.2, "neighbours": "3 Si at 1.80 to 1.84 Å", "replaces_atom": 88, "moved_off_that_site_A": 0.6, "counts_as_the_interface": true, "energy_eV": {"r2SCAN": 0.41}, "electron_barrier_shift_eV": {"r2SCAN": -0.08}}, {"relaxed_in": "r2SCAN", "place": "the third atomic layer of Si", "sort": "in place of Si", "height_over_the_boundary_A": -3.1, "neighbours": "3 Si at 1.81 to 1.82 Å", "replaces_atom": 84, "moved_off_that_site_A": 0.5, "counts_as_the_interface": true, "energy_eV": {"r2SCAN": 0.15, "HSE06": 0.06}, "electron_barrier_shift_eV": {"r2SCAN": -0.09, "HSE06": -0.06}}, {"relaxed_in": "r2SCAN", "place": "the second atomic layer of Si", "sort": "in place of Si", "height_over_the_boundary_A": -1.9, "neighbours": "3 Si at 1.80 to 1.83 Å", "replaces_atom": 80, "moved_off_that_site_A": 0.7, "counts_as_the_interface": true, "energy_eV": {"r2SCAN": 0.0, "HSE06": 0.0}, "electron_barrier_shift_eV": {"r2SCAN": -0.01, "HSE06": 0.0}}, {"relaxed_in": "r2SCAN", "place": "the interface", "sort": "as an interstitial", "height_over_the_boundary_A": -0.9, "neighbours": "3 Si at 1.74 to 1.79 Å", "largest_move_of_another_atom_A": 0.8, "counts_as_the_interface": true, "energy_eV": {"r2SCAN": -0.93, "HSE06": -1.01}, "electron_barrier_shift_eV": {"r2SCAN": 0.0, "HSE06": 0.03}}, {"relaxed_in": "r2SCAN", "place": "the first atomic layer of Si", "sort": "in place of Si", "height_over_the_boundary_A": -0.5, "neighbours": "3 Si at 1.85 to 1.86 Å and 1 Ni at 2.12 Å", "replaces_atom": 90, "moved_off_that_site_A": 0.6, "largest_move_of_another_atom_A": 0.7, "counts_as_the_interface": true, "energy_eV": {"r2SCAN": 0.42}, "electron_barrier_shift_eV": {"r2SCAN": 0.02}}, {"relaxed_in": "r2SCAN", "place": "the first atomic layer of Si", "sort": "in place of Si", "height_over_the_boundary_A": -0.1, "neighbours": "2 Si at 1.79 to 1.80 Å and 1 Ni at 2.08 Å", "replaces_atom": 95, "counts_as_the_interface": true, "energy_eV": {"r2SCAN": 1.0}, "electron_barrier_shift_eV": {"r2SCAN": -0.04}}, {"relaxed_in": "r2SCAN", "place": "the interior of NiSi", "sort": "in place of Si", "height_over_the_boundary_A": 7.8, "neighbours": "2 Si at 1.85 Å and 2 Ni at 1.93 to 2.07 Å", "replaces_atom": 136, "moved_off_that_site_A": 0.8, "counts_as_the_interface": false, "energy_eV": {"r2SCAN": 2.9, "HSE06": 3.1}}, {"relaxed_in": "r2SCAN", "place": "the interior of NiSi", "sort": "in place of Ni", "height_over_the_boundary_A": 9.7, "neighbours": "3 Si at 1.79 to 1.82 Å and 1 Ni at 1.96 Å", "replaces_atom": 139, "moved_off_that_site_A": 1.1, "counts_as_the_interface": false, "energy_eV": {"r2SCAN": 0.48}}], "change_in_an_electrons_potential_energy": {"about": "In r²SCAN, with the dopant on that lowest site: the median over the other atoms in slices of 4 Å, against the deep atoms of Si.", "height_over_the_boundary_A": [-29, -26, -22, -18, -14, -10, -5, -2, 2, 6, 10, 14, 16], "eV": [0.0, 0.0, 0.0, 0.0, 0.0, 0.0, 0.04, 0.05, 0.09, 0.01, 0.01, 0.01, 0.01]}, "why_null": ["For HSE06's segregation energy from Si, HSE06's partition energy and an energy in sites: the metal took on a moment far from the dopant, which the clean cell wasn't allowed."], "structures": {"about": "Cartesian positions in Å, both relaxed in r²SCAN. The doped one has the lowest site at the interface, and began from PET-MAD's relaxed structure. Atoms count from 1.", "cell": [[-7.6993, 0.0, 0.0], [-3.8496, -7.6993, 0.0], [0.0, 0.0, 59.5363]], "boundary_z": 36.39, "held_atoms": [1, 2, 9, 10, 17, 18, 25, 26, 33, 34, 35, 36, 37, 38, 39, 40, 161, 164, 165, 166, 169, 170, 171, 172, 173, 174, 175, 176], "clean": ["Si -7.377 -7.694 7.873", "Si -7.724 -5.769 9.159", "Si -1.946 -1.920 10.518", "Si -5.757 -7.696 11.877", "Si -7.681 -3.847 13.237", "Si -7.682 -1.923 14.598", "Si -5.757 -5.773 15.958", "Si -5.755 -3.849 17.320", "Si -11.227 -7.695 7.873", "Si -3.875 -5.770 9.158", "Si -5.796 -1.920 10.518", "Si -9.607 -7.695 11.877", "Si -3.832 -3.847 13.237", "Si -3.833 -1.923 14.598", "Si -9.607 -5.773 15.959", "Si -9.605 -3.849 17.320", "Si -3.527 -3.844 7.874", "Si -3.876 -1.919 9.159", "Si -9.645 -5.771 10.518", "Si -9.607 -3.846 11.877", "Si -7.681 -7.697 13.238", "Si -7.682 -5.772 14.598", "Si -1.907 -1.924 15.959", "Si -5.755 -7.698 17.319", "Si -7.377 -3.844 7.873", "Si -7.725 -1.919 9.159", "Si -5.795 -5.770 10.518", "Si -5.757 -3.846 11.877", "Si -11.531 -7.697 13.238", "Si -3.833 -5.772 14.598", "Si -5.757 -1.924 15.959", "Si -9.605 -7.698 17.319", "H -5.904 -7.695 7.668", "H -7.946 -7.692 6.501", "H -9.753 -7.694 7.671", "H -4.094 -7.695 6.500", "H -4.093 -3.845 6.500", "H -2.054 -3.844 7.674", "H -5.904 -3.844 7.670", "H -7.947 -3.843 6.502", "Si -11.530 -7.699 18.680", "Si -3.829 -5.776 20.042", "Si -5.753 -1.924 21.401", "Si -9.601 -7.703 22.767", "Si -3.828 -3.851 24.120", "Si -3.823 -1.931 25.486", "Si -9.600 -5.771 26.834", "Si -9.601 -3.866 28.220", "Si -7.690 -7.689 29.552", "Si -7.680 -7.699 18.680", "Si -7.679 -5.776 20.042", "Si -1.903 -1.926 21.402", "Si -5.751 -7.702 22.764", "Si -7.676 -3.851 24.122", "Si -7.679 -1.932 25.491", "Si -5.747 -5.774 26.849", "Si -5.742 -3.851 28.215", "Si -11.513 -7.702 29.552", "Si -7.680 -3.850 18.682", "Si -7.678 -1.925 20.040", "Si -5.753 -5.776 21.403", "Si -5.752 -3.849 22.760", "Si -11.527 -7.705 24.128", "Si -3.828 -5.774 25.480", "Si -5.748 -1.931 26.844", "Si -9.601 -7.695 28.184", "Si -3.824 -3.864 29.592", "Si -3.830 -3.850 18.681", "Si -3.828 -1.925 20.041", "Si -9.603 -5.778 21.404", "Si -9.601 -3.852 22.761", "Si -7.674 -7.702 24.127", "Si -7.671 -5.774 25.483", "Si -1.904 -1.935 26.858", "Si -5.752 -7.701 28.208", "Si -7.667 -3.858 29.573", "Si -7.673 -5.781 30.939", "Si -1.893 -1.842 32.259", "Si -1.921 -0.033 33.807", "Si -7.725 -3.847 34.862", "Si -7.108 -1.966 36.238", "Si -3.838 -5.808 30.947", "Si -5.738 -1.946 32.276", "Si -5.728 -0.011 33.618", "Si -3.830 -3.608 34.994", "Si -3.823 -1.906 30.912", "Si -9.602 -5.762 32.290", "Si -1.951 -3.760 33.565", "Si -3.908 -0.290 35.123", "Si -8.212 -5.750 36.138", "Si -7.661 -1.921 30.914", "Si -5.762 -5.854 32.329", "Si -5.729 -3.911 33.626", "Si -11.432 -7.674 35.041", "Si -10.569 -6.046 36.576", "Ni -6.897 -5.367 38.033", "Ni -3.077 -3.878 37.142", "Ni -7.942 -7.591 37.491", "Ni -8.204 -1.398 38.311", "Si -5.873 -1.203 38.273", "Si -8.507 -3.631 37.724", "Si -5.280 -4.060 37.338", "Si -2.670 -1.709 37.620", "Ni -2.820 -0.669 39.616", "Ni -10.648 -6.893 38.771", "Ni -4.331 -2.768 39.102", "Ni -8.155 -4.220 39.983", "Si -5.847 -4.345 39.821", "Si -8.397 -6.486 39.433", "Si -5.206 -6.786 38.836", "Si -2.708 -4.663 39.238", "Ni -2.733 -3.526 41.203", "Ni -6.566 -2.107 40.350", "Ni -4.191 -5.724 40.759", "Ni -8.012 -7.115 41.625", "Si -5.729 -7.259 41.431", "Si -4.363 -1.663 41.088", "Si -1.151 -1.999 40.525", "Si -10.225 -7.557 40.921", "Ni -6.477 -4.987 41.985", "Ni -7.895 -0.906 42.393", "Si -8.768 -4.878 42.161", "Si -6.260 -2.751 42.542", "Ni -4.678 -2.037 36.473", "Ni -10.320 -6.427 42.876", "Ni -4.034 -2.349 43.256", "Si -1.755 -2.447 43.057", "Si -4.245 -4.582 42.702", "Ni -6.358 -1.612 44.496", "Ni -2.521 -0.196 43.626", "Ni -7.794 -3.798 44.019", "Ni -3.928 -5.229 44.879", "Si -9.342 -5.340 44.708", "Si -4.144 -7.473 44.362", "Si -4.798 -0.085 43.807", "Si -6.154 -5.657 44.156", "Ni -6.238 -4.529 46.114", "Ni -2.401 -3.083 45.249", "Ni -7.674 -6.712 45.652", "Ni -7.664 -0.444 46.541", "Si -5.388 -0.549 46.372", "Si -7.871 -2.681 45.988", "Si -4.686 -2.970 45.441", "Si -2.190 -0.852 45.811", "Ni -6.103 -7.425 47.774", "Ni -9.992 -5.993 46.878", "Ni -3.708 -1.890 47.295", "Ni -7.546 -3.368 48.157", "Si -5.256 -3.448 47.947", "Si -7.769 -5.586 47.597", "Si -4.566 -5.883 47.070", "Si -2.070 -3.748 47.424", "Ni -2.148 -2.631 49.382", "Ni -6.016 -1.234 48.583", "Ni -3.585 -4.796 48.889", "Ni -7.429 -6.209 49.739", "Si -5.136 -6.325 49.672", "Si -3.794 -0.761 49.282", "Si -0.596 -1.090 48.730", "Si -9.651 -6.663 49.068", "Ni -9.743 -5.500 51.006", "Ni -5.883 -4.088 50.078", "Ni -11.156 -7.694 50.548", "Ni -3.463 -1.415 51.402", "Si -1.179 -1.526 51.226", "Si -3.678 -3.651 50.865", "Si -8.166 -3.949 50.406", "Si -5.636 -1.890 50.810", "Ni -5.782 -0.709 52.641", "Ni -5.796 -6.973 51.775", "Ni -7.215 -2.888 52.171", "Ni -3.351 -4.323 53.036", "Si -8.767 -4.435 52.861", "Si -3.566 -6.560 52.499", "Si -8.080 -6.862 51.951", "Si -5.581 -4.737 52.312"], "doped": ["Si -7.377 -7.694 8.051", "Si -7.724 -5.769 9.338", "Si -1.948 -1.948 10.698", "Si -5.764 -7.730 12.059", "Si -7.690 -3.902 13.421", "Si -7.696 -1.985 14.783", "Si -5.772 -5.858 16.146", "Si -5.775 -3.940 17.508", "Si -11.227 -7.695 8.051", "Si -3.875 -5.770 9.337", "Si -5.797 -1.948 10.699", "Si -9.614 -7.729 12.059", "Si -3.840 -3.902 13.421", "Si -3.846 -1.985 14.783", "Si -9.622 -5.858 16.146", "Si -9.625 -3.939 17.508", "Si -3.527 -3.844 8.052", "Si -3.876 -1.919 9.337", "Si -9.646 -5.798 10.698", "Si -9.614 -3.880 12.059", "Si -7.690 -7.752 13.421", "Si -7.696 -5.835 14.784", "Si -1.922 -2.007 16.145", "Si -5.775 -7.790 17.509", "Si -7.377 -3.844 8.052", "Si -7.725 -1.919 9.338", "Si -5.796 -5.798 10.698", "Si -5.764 -3.880 12.059", "Si -11.540 -7.752 13.421", "Si -3.846 -5.835 14.784", "Si -5.772 -2.008 16.145", "Si -9.625 -7.790 17.509", "H -5.904 -7.695 7.847", "H -7.946 -7.692 6.679", "H -9.753 -7.694 7.850", "H -4.094 -7.695 6.679", "H -4.093 -3.845 6.679", "H -2.054 -3.844 7.852", "H -5.904 -3.844 7.849", "H -7.947 -3.843 6.680", "Si -11.551 -7.814 18.872", "Si -3.855 -5.895 20.231", "Si -5.779 -2.069 21.599", "Si -9.633 -7.848 22.958", "Si -3.862 -4.030 24.329", "Si -3.864 -2.102 25.676", "Si -9.630 -5.985 27.052", "Si -9.642 -4.060 28.402", "Si -7.726 -7.989 29.812", "Si -7.701 -7.813 18.871", "Si -7.705 -5.894 20.232", "Si -1.932 -2.070 21.598", "Si -5.784 -7.847 22.954", "Si -7.710 -4.024 24.319", "Si -7.717 -2.104 25.676", "Si -5.793 -5.982 27.062", "Si -5.782 -4.040 28.397", "Si -11.573 -7.917 29.754", "Si -7.701 -3.962 18.871", "Si -7.704 -2.047 20.236", "Si -5.781 -5.916 21.593", "Si -5.782 -4.003 22.960", "Si -11.561 -7.871 24.318", "Si -3.864 -5.966 25.697", "Si -5.792 -2.120 27.032", "Si -9.634 -7.919 28.416", "Si -3.865 -4.064 29.773", "Si -3.851 -3.962 18.870", "Si -3.855 -2.046 20.234", "Si -9.631 -5.917 21.595", "Si -9.637 -4.003 22.961", "Si -7.707 -7.868 24.319", "Si -7.708 -5.952 25.686", "Si -1.942 -2.131 27.039", "Si -5.810 -7.927 28.419", "Si -7.709 -4.073 29.743", "Si -7.718 -6.016 31.079", "Si -1.849 -2.165 32.556", "Si -1.909 -0.224 33.933", "N -7.817 -4.537 34.590", "Si -7.114 -1.970 36.390", "Si -3.914 -5.992 31.114", "Si -5.860 -2.253 32.539", "Si -5.765 -0.237 33.729", "Si -3.947 -3.859 35.074", "Si -3.855 -2.222 31.244", "Si -9.657 -6.023 32.391", "Si -1.711 -4.167 33.808", "Si -3.906 -0.275 35.193", "Si -8.093 -5.636 35.990", "Si -7.708 -2.146 31.095", "Si -5.836 -6.054 32.488", "Si -6.146 -4.212 33.913", "Si -11.436 -7.726 35.162", "Si -10.453 -5.951 36.492", "Ni -6.918 -5.265 37.966", "Ni -3.058 -3.784 37.179", "Ni -8.034 -7.482 37.510", "Ni -8.253 -1.182 38.438", "Si -5.922 -1.075 38.293", "Si -8.482 -3.457 37.595", "Si -5.304 -3.988 37.287", "Si -2.693 -1.588 37.645", "Ni -2.837 -0.507 39.628", "Ni -10.623 -6.696 38.754", "Ni -4.343 -2.654 39.111", "Ni -8.158 -4.030 39.922", "Si -5.871 -4.219 39.779", "Si -8.379 -6.325 39.437", "Si -5.201 -6.632 38.834", "Si -2.676 -4.504 39.252", "Ni -2.737 -3.400 41.214", "Ni -6.570 -1.974 40.380", "Ni -4.199 -5.580 40.751", "Ni -8.007 -7.005 41.617", "Si -5.728 -7.119 41.448", "Si -4.363 -1.555 41.093", "Si -1.171 -1.857 40.554", "Si -10.235 -7.417 40.892", "Ni -6.479 -4.858 41.969", "Ni -7.893 -0.781 42.390", "Si -8.762 -4.762 42.122", "Si -6.262 -2.639 42.553", "Ni -4.678 -1.998 36.523", "Ni -10.320 -6.310 42.863", "Ni -4.029 -2.245 43.268", "Si -1.745 -2.340 43.070", "Si -4.249 -4.466 42.705", "Ni -6.363 -1.522 44.506", "Ni -2.523 -0.101 43.635", "Ni -7.795 -3.714 44.017", "Ni -3.929 -5.143 44.873", "Si -9.342 -5.257 44.703", "Si -4.138 -7.379 44.366", "Si -4.806 0.010 43.794", "Si -6.160 -5.563 44.140", "Ni -6.241 -4.461 46.113", "Ni -2.401 -3.007 45.249", "Ni -7.678 -6.633 45.643", "Ni -7.663 -0.382 46.538", "Si -5.379 -0.480 46.378", "Si -7.870 -2.616 45.993", "Si -4.691 -2.898 45.442", "Si -2.196 -0.781 45.807", "Ni -6.103 -7.374 47.773", "Ni -9.991 -5.936 46.873", "Ni -3.706 -1.841 47.296", "Ni -7.550 -3.319 48.158", "Si -5.255 -3.402 47.952", "Si -7.766 -5.534 47.601", "Si -4.571 -5.828 47.060", "Si -2.074 -3.698 47.418", "Ni -2.152 -2.603 49.383", "Ni -6.018 -1.195 48.581", "Ni -3.586 -4.767 48.885", "Ni -7.432 -6.183 49.740", "Si -5.135 -6.298 49.677", "Si -3.792 -0.730 49.287", "Si -0.603 -1.055 48.723", "Si -9.654 -6.633 49.058", "Ni -9.743 -5.500 51.006", "Ni -5.889 -4.066 50.080", "Ni -11.159 -7.681 50.544", "Ni -3.463 -1.415 51.402", "Si -1.179 -1.526 51.226", "Si -3.678 -3.651 50.865", "Si -8.173 -3.936 50.401", "Si -5.640 -1.871 50.801", "Ni -5.782 -0.709 52.641", "Ni -5.796 -6.973 51.775", "Ni -7.215 -2.888 52.171", "Ni -3.351 -4.323 53.036", "Si -8.767 -4.435 52.861", "Si -3.566 -6.560 52.499", "Si -8.080 -6.862 51.951", "Si -5.581 -4.737 52.312"]}, "notes_on_the_results": {"warnings": ["At the interface r²SCAN puts N 0.93 eV lower as an interstitial, so the main values aren't those of its lowest site.", "In r²SCAN a site about halfway to the interior of Si differs from the like site there by −0.12 eV, so that reference depends on its depth or its neighbours.", "Inside NiSi, r²SCAN puts N 2.42 eV lower in place of Ni, so the main value from there isn't counted from its lowest site."]}, "run_times": ["r²SCAN relaxation in our DFT code, 53 runs (176 to 177 atoms): 193 to 779 s each on 16 vCPUs (AMD EPYC, Intel Xeon).", "search of the dopant's sites with the learned potential PET-MAD (176 atoms): 1,067 s on 16 vCPUs (AMD EPYC).", "r²SCAN single point in our DFT code, 33 runs (2 to 177 atoms): 3 to 656 s each on 16 vCPUs (AMD EPYC).", "run in our DFT code that needed a larger machine (177 atoms): 604 s on 16 vCPUs (AMD EPYC).", "r²SCAN relaxation in our DFT code, 6 runs (177 to 352 atoms): 315 to 957 s each on 32 vCPUs (AMD EPYC).", "run in our DFT code that needed a larger machine, 4 runs (176 to 177 atoms): 653 to 739 s each on 32 vCPUs (AMD EPYC).", "r²SCAN single point in our DFT code, 3 runs (176 to 352 atoms): 899 to 1,243 s each on 60 vCPUs (AMD EPYC, Intel Xeon).", "HSE06 single point in our DFT code, 11 runs (2 to 177 atoms): 7 to 405 s each on 16 vCPUs (AMD EPYC).", "HSE06 single point in our DFT code, 3 runs (176 atoms): 537 to 1,401 s each on 60 vCPUs (AMD EPYC, Intel Xeon).", "run in our DFT code that needed a larger machine (176 atoms): 1,172 s on 60 vCPUs (Intel Xeon).", "HSE06 single point in our DFT code, 3 runs (176 atoms): 2,807 to 18,805 s each on 60 vCPUs (Intel Xeon).", "r²SCAN single point in our DFT code, 5 runs (352 atoms): 548 to 700 s each on 32 vCPUs (AMD EPYC).", "r²SCAN relaxation in our DFT code (352 atoms): 1,223 s on 60 vCPUs (Intel Xeon).", "r²SCAN band edges of a bulk crystal in our DFT code, 2 runs (2 atoms): 5 s each on 16 vCPUs (AMD EPYC).", "HSE06 band edges of a bulk crystal in our DFT code (2 atoms): 7 s on 16 vCPUs (AMD EPYC).", "HSE06 single point in our DFT code (176 atoms): 503 s on 32 vCPUs (AMD EPYC)."]}